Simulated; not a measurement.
{"formula": "Ti2TaIr", "space_group": "P4_2/mmc", "property": "electric field gradients and quadrupole couplings", "method": {"name": "r²SCAN", "program": "dft", "known_error": "These runs use the DFT code's usual PAW data, as the ground state did."}, "notes": ["The gradients are for atoms at rest. Vzz is the tensor's principal value of largest size. A coupling is the size of eQVzz/h, for the isotope's tabulated quadrupole moment Q (Stone, IAEA, INDC(NDS)-0833, 2021).", "Spin–orbit coupling is left out, which can move the gradients at and beside Ta and Ir. In our tests it moved some heavy elements' by next to nothing, and Bi's in Bi₂Se₃ by over half.", "The gradients are those of the magnetic state, whose order, uneven filling of the orbitals or slight distortion can give a site a gradient or an asymmetry that the structure's symmetry forbids. Where it makes a site's atoms differ, the largest is given. An NQR line leaves out the hyperfine field of that order, which would split it."], "caution": "Some of these results are doubtful; see the notes after them.", "structure": {"cell": {"a": 5.032, "c": 5.088}, "sites": [["Ti", "4j", 0.2505, 0, 0], ["Ta", "2f", 0.5, 0.5, 0.25], ["Ir", "2c", 0, 0.5, 0]], "relaxed_in": "r²SCAN", "starting_structure": "a calculated one from the Open Quantum Materials Database"}, "values": {"sites": {"Ti": {"Vzz_1e21_V_per_m2": 5.12, "asymmetry": 0.27, "isotope": "49Ti", "quadrupole_coupling_size_MHz": 30.6, "highest_NQR_line_MHz": 6.5}, "Ta": {"Vzz_1e21_V_per_m2": 24.8, "asymmetry": 0.0, "isotope": "181Ta", "quadrupole_coupling_size_MHz": 1900, "highest_NQR_line_MHz": 407}, "Ir": {"Vzz_1e21_V_per_m2": -8.45, "asymmetry": 0.8, "Vzz_axis": "at right angles to c", "isotope": "191Ir", "quadrupole_coupling_size_MHz": 167, "highest_NQR_line_MHz": 91.9}}}, "ground_state": {"method": "r²SCAN", "program": "dft", "energy_above_hull_meV_per_atom": 0, "magnetic_order": "antiferromagnetic", "kind_of_order_is_decided_in_this_method": false}, "notes_on_the_results": {"notes": ["By Löwdin's projections in the DFT code, Ir's d orbitals hold 7.90 electrons, and dxy + dx²−y² − (dxz + dyz)/2 − dz² is +0.03, with z along the axis of Vzz. These counts move charge from anions to cations, so they compare only between sites with like neighbours, and to about 0.03 electron. A positive imbalance makes Vzz more positive, but uneven p orbitals, which aren't counted, often outweigh it.", "The gradient at Ir is less sure than the known error says.", "At Ti and Ta, a coarser mesh of k-points may change the gradient by up to a quarter, or by 0.04 × 10²¹ V/m² where it is small.", "Where the asymmetry is near 1, Vzz's sign and axis say little.", "The remaining notes are on the crystal's structure and ground state.", "The magnetic order is undecided, since the lowest states are too close to rank with confidence. DFT often gives a metal weak moments that the real one lacks, so this one's may not be real."]}, "run_times": {"this_property": ["r²SCAN single point with electric field gradients (8 atoms, 3,136 k-points, spin-polarised): 89 s on 16 vCPUs (Intel Xeon).", "r²SCAN single point with electric field gradients on a coarser k-mesh as a check (8 atoms, 1,458 k-points, spin-polarised): 2.2 min on 4 vCPUs (Intel Xeon).", "r²SCAN single point (8 atoms, 686 k-points, spin-polarised): 37 s on 16 vCPUs (AMD EPYC).", "Together these used 42 vCPU-minutes."]}}